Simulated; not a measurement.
{"formula": "Au2HfAl", "space_group": "Fm-3m", "property": "vacancy", "of": {"defect": "Al vacancy", "ends_as": "Au on Al's site beside a vacancy of Au", "charge": 0}, "method": {"name": "r²SCAN supercell, relaxed in a fixed cell", "program": "dft", "known_error": "In 25 pure metals the vacancy's energy was 0.3 eV from the measured one on average and up to 1.1 eV off; no alloy or metallic compound was checked, and of magnetic compounds only two oxides, whose O vacancies were 0.3 and 0.9 eV too high."}, "notes": ["It is in a supercell of 48 atoms that repeats every 9.3 Å.", "Its cell was run without spin, so no moment was looked for.", "In the compound the chemical potential of Al is at most its element's, and wherever it is lower, the vacancy costs less by as much.", "The values leave out spin–orbit coupling."], "structure": {"cell": {"a": 6.573}, "sites": [["Au", "8c", 0.25, 0.25, 0.25], ["Hf", "4a", 0, 0, 0], ["Al", "4b", 0.5, 0.5, 0.5]], "relaxed_in": "r²SCAN", "starting_structure": "a calculated one from the Materials Project"}, "values": {"formation_energy_with_its_atom_put_in_its_element_eV": 0.74, "the_same_with_no_atom_moved_eV": 1.28, "element_as": "fcc Al (space group Fm-3m)", "change_of_net_moment_muB": null}, "ground_state": {"method": "r²SCAN", "program": "dft", "energy_above_hull_meV_per_atom": 51, "magnetic_order": "none"}, "notes_on_the_results": {"notes": ["Relaxing moves the nearest atoms: 8 Au by between 2.73 Å inwards and 0.18 Å outwards; 6 Hf by 0.02 to 0.20 Å inwards. One Au atom moves into the empty site and leaves its own, so the defect is an antisite beside a vacancy of Au. The distances that shorten by 0.4 Å or more, to under 3.6 Å, are 3 Au–Hf from 5.45 to 3.29 Å, 1 Au–Au from 5.69 to 3.00 Å and 3 Au–Au from 4.65 to 3.03 Å.", "The vacancy is set against the supercell relaxed without it, which lies 0.02 eV above the undistorted crystal. One Au lies 7.2 Å away, about as far as the supercell reaches, yet its bond to one Au, which is 5.5 Å from the defect, goes from 3.29 to 3.50 Å. So the distortion may be that of the defect and its copies together, and a lone one's may differ. A learned potential (PET-OMat) gave DFT its first guess. It also pushed the atoms around this vacancy to look for other minima, and the lowest that it reached in that way led DFT to the form that counts. Such a search can miss a still lower one. Also relaxed: the same site from its first guess, 0.39 eV higher (its largest move is Au's 0.15 Å). That comparison is only on the relaxation's coarser k-points."]}, "run_times": {"this_property": ["The learned potential PET-OMat, relaxations of a supercell with a vacancy (47 atoms, 1 defect position): 32 s on 16 vCPUs (AMD EPYC).", "r²SCAN relaxation in a fixed cell, 2 runs (47 atoms, 18 k-points): 4 s (5 steps) and 6 s (7 steps) on one H100 GPU.", "r²SCAN relaxation in a fixed cell (48 atoms, 18 k-points, 5 steps): 58 s on 16 vCPUs (AMD EPYC).", "r²SCAN single point, 4 runs: from 19 s (4 atoms, 2,304 k-points) to 5.0 min (47 atoms, 192 k-points) on 16 vCPUs (AMD EPYC), summing to 11 min.", "r²SCAN single point (4 atoms, 6×6×6 k-mesh): 2 s on 4 vCPUs (Intel Xeon 6975P-C).", "Together these used 3.2 vCPU-hours and 10 s of an H100.", "Its runs, timed or not, include those on the perfect crystal, but not any shared ones behind its element's energy."]}}